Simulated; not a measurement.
{"formula": "Cs2LaBiSe4", "space_group": "P2/m", "property": "effective masses", "method": {"name": "r²SCAN+rVV10 without spin–orbit coupling or phonons, as the bare bands' conductivity masses, averaged over each edge's carriers at 300 K", "program": "The DFT code and BoltzTraP2 26.3.1", "known_error": "Without spin–orbit coupling, masses in compounds of Tl, Pb, Bi, Po or At can be far off, and in our tests on two lead chalcogenides were about four times the measured ones or more."}, "notes": ["A carrier's mass is the harmonic mean over directions.", "The distance to the next band is the least at one k-point, among the states within 0.1 eV of the edge.", "Spin–orbit coupling on its heavy atoms can change the masses markedly.", "Coordinates of k are in the reciprocal axes of the conventional cell.", "The remaining notes are on the crystal's structure and ground state.", "Without spin–orbit coupling, the gap in r²SCAN+rVV10 of a compound of Pb, Bi or Po can be far wider than the real one, as it is in PbTe and Bi₂Te₃.", "With spin–orbit coupling a gap in r²SCAN+rVV10 is usually too narrow, so it needn't be nearer the real one than the gap without."], "structure": {"cell": {"a": 7.588, "b": 4.385, "c": 8.707, "beta": 106.9}, "sites": [["Cs", "1a", 0, 0, 0], ["Cs", "1e", 0.5, 0.5, 0], ["La", "1f", 0, 0.5, 0.5], ["Bi", "1g", 0.5, 0, 0.5], ["Se", "2m", 0.2353, 0, 0.6942], ["Se", "2n", 0.2728, 0.5, 0.3066]], "relaxed_in": "r²SCAN+rVV10", "starting_structure": "a calculated one from the Alexandria database"}, "values": {"electron_mass_mₑ": 0.37, "electron_masses_by_direction_mₑ": {"along b": 0.18, "at 19° from [101]": 0.6, "at 11° from [10−1]": 1.5}, "electron_density_of_states_mass_mₑ": 0.5, "effective_density_of_conduction_states_at_300_K_per_cm3": 8.8e+18, "conduction_bottom_at": "zone-boundary point k = (0, 0, 0.5)", "distance_to_the_next_conduction_band_eV": 0.72, "hole_mass_mₑ": 0.75, "hole_masses_by_direction_mₑ": {"at 3° from a": 0.33, "at 3° from the normal to the ab plane": 2.0, "along b": 2.2}, "hole_density_of_states_mass_mₑ": 1.0, "effective_density_of_valence_states_at_300_K_per_cm3": 2.6e+19, "valence_top_at": "zone-boundary point k = (0, 0.5, 0.5)", "distance_to_the_next_valence_band_eV": 0.39}, "ground_state": {"method": "r²SCAN+rVV10", "program": "dft", "energy_above_hull_meV_per_atom": 3, "magnetic_order": "none"}, "run_times": {"this_property": ["r²SCAN+rVV10 single point with band energies, 6 runs (8 atoms, 36 k-points): from 13 s to 29 s (both of those: bands at 320 k-points) on 16 vCPUs (Intel Xeon), summing to 1.8 min.", "BoltzTraP2, band interpolation and Boltzmann transport (8 atoms, 4 bands, 665 irreducible k-points): 25 s on 4 vCPUs (Intel Xeon).", "Together these used 30 vCPU-minutes."]}}